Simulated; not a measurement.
{"formula": "Ba4Cu3Ga", "space_group": "Pmm2", "property": "optical response and colour of a metal", "method": {"name": "r²SCAN", "program": "dft", "known_error": "In our tests on 21 metals, its reflectance near 633 nm missed the measured one by 4 percentage points in the median, but by 19 to 28 in copper, TiN and AuAl₂, and in an earlier test by 38 in VN."}, "notes": ["The spectrum is that of independent particles, without local fields or spin–orbit coupling. The free electrons' damping isn't calculated, but taken as 0.1 eV. The transitions between bands are smeared by 0.1 eV, and their lifetimes, which would smooth peaks and dips, are left out.", "A reflectance is a flat surface's at normal incidence, and the colour is that of its mirror reflection in daylight. They and ε are means over polarisations. The film is free-standing and has that mean ε, and the sunlight is AM1.5G. The sphere is far smaller than the wavelength, and a value for a range is a mean over photon energy. The dip is the lowest clear local minimum from 390 to 750 nm, and its place is only rough.", "r²SCAN puts the filled d bands of Cu too high, so any transitions from them begin too low, in a true metal by some tenths of an eV.", "The lowest plasmon is taken as the first energy at which ε₁ rises through zero with an ε₂ under 2, or under 5 if that zero is sharp. The strongest peak of energy loss can lie far higher. Over 8 eV ε₁ often grazes zero, so the plasmon can be many eV wide, and another zero could have counted. Its energy hasn't been tested against measurement."], "values": {"unscreened_plasma_energy_of_free_electrons_eV": 2.58, "least_unscreened_plasma_energy_over_polarisations_eV": 1.81, "polarisation_of_plasmon_and_onset": "along a", "lowest_plasmon_eV": 8.3, "interband_onset_eV": null, "reflectance_percent": {"450 nm": 40, "550 nm": 55, "633 nm": 58, "650 nm": 58}, "permittivity_at_633_nm": {"ε1": -4.5, "ε2": 15}, "dip_in_reflectance": {"wavelength_nm": 430, "reflectance_percent": 39}, "interband_ε2": {"0.5 eV": 44, "0.75 eV": 29, "1 eV": 20, "1.25 eV": 19, "1.5 eV": 18, "2 eV": 14, "3 eV": 7.4, "5 eV": 3.2}, "plasmonic_quality_−ε1/ε2_at_633_nm": 0.3, "colour_CIELAB": {"L*": 79, "a*": -1, "b*": 14, "C*": 14}, "sunlight_absorbed_by_an_opaque_piece_percent": 46, "daylight_through_a_10_nm_film_percent": 38, "width_of_hyperbolic_range_eV": 0.0, "absorption_of_a_small_sphere_in_water_um2_per_um3": {"400 to 700 nm": 28, "700 to 1350 nm": 6.7}, "mean_interband_ε2_from_800_to_2500_nm": 24}, "structure": {"cell": {"a": 4.598, "b": 5.006, "c": 11.285}, "sites": [["Ba", "1a", 0, 0, 0], ["Ba", "1b", 0, 0.5, 0.508], ["Ba", "1c", 0.5, 0, 0.7068], ["Ba", "1d", 0.5, 0.5, 0.216], ["Cu", "1a", 0, 0, 0.3203], ["Cu", "1b", 0, 0.5, 0.8145], ["Cu", "1c", 0.5, 0, 0.4023], ["Ga", "1d", 0.5, 0.5, 0.8989]], "relaxed_in": "r²SCAN", "starting_structure": "a calculated one from the Alexandria database"}, "ground_state": {"method": "r²SCAN", "program": "dft", "energy_above_hull_meV_per_atom": 66, "magnetic_order": "none", "kind_of_order_is_decided_in_this_method": false}, "notes_on_the_results": {"notes": ["The free electrons' plasma energy is 2.58 eV (3.1 along a, 2.7 along b and 1.8 along c). The plasmon is given for light polarised along a, where the crystal conducts best. With the transitions between bands, the lowest plasmon lies at 8.30 eV, where that polarisation's ε₁ rises through zero and ε₂, with the free electrons' part, is 0.82.", "For light polarised along a, the ε₂ of the transitions between bands is already over 1 at 0.3 eV, the lowest energy that is looked at, so no onset is given. A clear window, in which it stays under 1 just above the plasmon, is looked for only where the plasmon lies under 5 eV.", "At 633 nm, by axis, ε is −8.6 + 11i along a, −5.4 + 12i along b and 0.50 + 21i along c. Depending on the polarisation, it reflects 64% along a, 56% along b and 54% along c, a contrast of 10 points.", "The absorption of a small sphere of it in water has no strong, clear peak between 0.5 and 5 eV, but rises to 136 μm² per μm³ by 5 eV. The sphere's plasmon needs ε₁ near −3.5 and a small ε₂.", "From 0.37 eV to 1.97 eV, ε₁ is negative for one polarisation and positive for another, and that is the widest of several such stretches. But to count as hyperbolic it has to be larger in size than ε₂ in both, and no such range is 0.05 eV wide. Within that stretch it comes nearest at 1.12 eV, where ε is −14 + 24i along a, 1.1 + 14i along b and 11 + 19i along c."]}, "run_times": {"this_property": ["r²SCAN single point with independent-particle optics (8 atoms, 240 k-points, 120-point k-mesh for the optics, 147 bands, k·p interpolation between the k-points): 2.1 min on 4 vCPUs (AMD EPYC)."]}}